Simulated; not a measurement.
{"formula": "K3SiH7", "space_group": "C2/m", "property": "relaxed structure and formation energy", "method": {"name": "r²SCAN", "program": "dft", "known_error": "On compounds other than oxides and halides in our tests, it missed measured formation enthalpies by 0.06 eV per atom and volumes by 1.6% on average. Its competing phases and elements may have used any of our builds. Put on one zero, their energies agreed within 0.13 meV per atom in nine of ten, but about one magnetic run in fifty ended in another state."}, "notes": ["A learned potential took the relaxation's first steps, and DFT finished it. No distortion of lower symmetry was looked for, except any that an order of spins or orbitals brings, so the crystal may be unstable against one.", "The hull is built from a list of measured and predicted phases of these elements, in the same method. Most of those were relaxed by a learned potential and then loosely by DFT, which in a few left the potential's cell as it was.", "The formation energy leaves out zero-point energy, which matters with so much hydrogen.", "A label such as K1 counts that element's sites, in the structure's order.", "The formation energy is relative to bcc K, diamond Si and H₂ molecules.", "Our list of phases has no other structure of this formula, so none was compared.", "The gap in r²SCAN is typically 20 to 30% too narrow, by our tests."], "structure": {"cell": {"a": 7.445, "b": 7.556, "c": 5.749, "beta": 92.15}, "sites": [["K", "2a", 0, 0, 0], ["K", "4f", 0.25, 0.25, 0.5], ["Si", "2b", 0, 0.5, 0], ["H", "2c", 0, 0, 0.5], ["H", "4i", 0.4005, 0, 0.2467], ["H", "8j", 0.1348, 0.3501, 0.095]], "relaxed_in": "r²SCAN", "before_relaxation": {"source": "a calculated one from the Alexandria database", "space_group": "C2/m", "cell": {"a": 7.446, "b": 7.525, "c": 5.692, "beta": 92.06}, "sites": [["K", "2a", 0, 0, 0], ["K", "4f", 0.25, 0.25, 0.5], ["Si", "2b", 0, 0.5, 0], ["H", "2c", 0, 0, 0.5], ["H", "4i", 0.4066, 0, 0.2548], ["H", "8j", 0.1377, 0.3488, 0.0902]]}}, "values": {"formation_energy_eV_per_atom": -0.203, "energy_above_hull_meV_per_atom": 57, "cohesive_energy_eV_per_atom": 2.35, "band_gap_eV": 2.92, "gap_is_direct": false, "least_direct_gap_eV": 3.42, "density_g_per_cm3": 1.57, "volume_Å3_per_atom": 14.69, "magnetic_order": "none", "dimensions_of_bonding": 3, "is_polar": false, "nearest_neighbours_Å": {"Si–H": 1.6, "K–H": 2.57}, "neighbours": {"K1": "12 H (6 at 2.87, 4 at 3.01 and 2 at 3.25 Å)", "K2": "6 H (2 at 2.57, 2 at 2.65 and 2 at 2.66 Å) [KH₆ octahedron, angles 79 to 101°]", "Si": "6 H (4 at 1.60 and 2 at 1.62 Å) [SiH₆ octahedron]", "H1": "6 K (4 at 2.65 and 2 at 2.87 Å)", "H2": "1 Si at 1.62 Å and 3 K (2 at 2.66 and 1 at 3.25 Å)", "H3": "1 Si at 1.60 Å and 3 K (1 at 2.57, 1 at 2.87 and 1 at 3.01 Å)"}, "shortest_distances_of_other_pairs_Å": {"K–K": 3.72, "K–Si": 3.72}, "lowest_mixture_of_other_formulas": [{"formula": "K2SiH6", "space_group": "Fm-3m", "share_of_atoms": 0.818, "formation_energy_eV_per_atom": -0.252, "structure_is_from": "Alexandria"}, {"formula": "KH", "space_group": "Fm-3m", "share_of_atoms": 0.182, "formation_energy_eV_per_atom": -0.292, "structure_is_from": "the Materials Project"}], "energy_above_that_mixture_meV_per_atom": 57}, "notes_on_the_results": {"notes": ["No moments survive from a start with parallel spins.", "The band gap is indirect, from the zone-boundary point k = (0, 1, 0) to Γ. The least direct gap lies at the zone-boundary point k = (1, 0, −0.5). Here k is in the reciprocal axes of the conventional cell."]}, "run_times": {"relaxation_and_ground_state": ["The learned potential PET-MAD, first guess at the structure, which DFT may not use (11 atoms): 12 s on 4 vCPUs (Intel Xeon).", "r²SCAN single point, 2 runs (11 atoms): 12 s (54 k-points, spin-polarised) and 13 s (240 k-points) on 4 vCPUs (Intel Xeon).", "r²SCAN relaxation (11 atoms, 54 k-points, 5 steps): 8 s on 4 vCPUs (Intel Xeon).", "r²SCAN single point with band energies, 3 runs (11 atoms, 54 k-points): from 8 s (bands at 25 k-points) to 12 s (bands at 113 k-points) on 4 vCPUs (Intel Xeon), summing to 30 s.", "Together these used 5.0 vCPU-minutes."]}}